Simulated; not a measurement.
{"material": "A free film of polar orthorhombic (Pca2₁) ZrO2 with (100) faces, 6 layers of cations thick, in a 1×2 cell, at its crystal's own lattice, bare, doped with 1 × (2 In for Zr and 1 O vacancy) in the cell", "series": ["A free film of polar orthorhombic (Pca2₁) ZrO2 with (100) faces, 6 layers of cations thick, in a 1×2 cell, at its crystal's own lattice, bare, doped with 1 × (a dopant's neutral group) in the cell. What changes is the dopant.", "A free film of ZrO2, 6 layers of cations thick, with 4 in each, at its crystal's own lattice, doped with 1 × (2 In for Zr and 1 O vacancy) in the cell. What changes is the phase and its face.", "A free film of a compound in the phase polar orthorhombic (Pca2₁) with (100) faces, 6 layers of cations thick, in a 1×2 cell, at its crystal's own lattice, bare, doped with 1 × (2 In for the host's cation and 1 O vacancy) in the cell. What changes is the compound."], "method": "Plane-wave PAW DFT in VASP 6.6.1, with static nuclei and a 600 eV cutoff, on a neutral periodic film of Zr22In2O47 with 14 Å of vacuum and a dipole correction. It was cut from the crystal's r²SCAN+rVV10 structure (indexed on a cell of 5.273, 5.062 and 5.085 Å at 90.0°, 90.0° and 90.0°), with a face of 5.062 × 10.169 Å at 90.0°. Energies are on a 2×1 k-mesh that is shifted off Γ. Levels are on a 2×1 one with Γ, which can miss a band's edge, and so are HSE06's energies, as differences from r²SCAN+rVV10's. One-shot HSE06 is HSE06's energy and levels on r²SCAN+rVV10's orbitals, without self-consistency. There is no vibrational energy, substrate or electrode. The cell has 24 cation sites, 4 in each layer, so the dopants aren't dilute. At each depth the learned potential PET-MAD, with an electrostatic term of ours, searched their sites and surroundings, from the undoped film's r²SCAN+rVV10 structure. The dopants stay in the named layers of cations, or for an anion beside them, and anything that only balances their charge may lie about a layer further. The middle is only 2 layers under a face's, so it isn't the bulk. It is both central layers, which dopants may share, so the sign of the vacuum's step there can depend on which the search took. r²SCAN+rVV10 relaxed the lowest few, with every atom free and steps from PET-MAD, and the other functionals' values are single points on the lowest that keeps the phase, or failing that the lowest. For the solution energy the undoped film takes up 2 cations of bixbyite In2O3 and gives off 2 cations of monoclinic ZrO2. By our own mark, a doped film keeps its phase if the bonds of the half of its cations that lie furthest from the dopants are, as vectors, within 0.16 Å of the undoped film's on average.", "known_errors": ["r²SCAN+rVV10's segregation energies, against 4 estimated from annealed surfaces (Y in ZrO2 and Al2O3, Ca in MgO and Mg in Al2O3): 143% off on average (our mark is 50%), and 3 are too large in size; 4 of 4 have the right sign. This missed our marks. Their trends across dopants, and the solution energies, are unchecked.", "The crystals' ionisation energies in HSE06, one-shot or self-consistent, against 9 from photoemission on oxides and GaN: 7% off on average (our mark is 10%), and 3 are too large in size; the changes between them are 71% off (mark 50%), and 24 of 27 go the right way. This missed our marks.", "A search with twice the effort, from another seed, found a lower form, by over 0.05 eV a cell, in 3 of 35 of the dopants' depths that keep their phase. The largest gain was 1.05 eV a cell, or 70% of their mean solution energy.", "In PBEsol, Quantum ESPRESSO's energies for each area differ from VASP's by 1.1% on average, in 82 of our bare films.", "On average over the 319 of our bare ZrO2 films that had both, one-shot HSE06 differs from self-consistent HSE06 by 0.2% in the energy for each area, +0.05 eV (+0.6%) in the ionisation energy and +0.12 eV (+2.4%) in the gap.", "A dopant's own empty level may be further off. One-shot gaps are wider than self-consistent ones by 10% in TiO2, 32% in CeO2, and within 5% of them in our other compounds that had both.", "A doped film often has several nearly tied forms, and which is lowest can change the vacuum's step by 1 eV, or as much as its whole size."], "doubts": ["Some of these results are doubtful; see the notes after them."], "thickness_at_the_crystal's_density_nm": 1.58, "segregation_energy_eV_per_In": {"about": "The film's energy with the dopants there, over that with them in its middle.", "in the top layer": {"r²SCAN+rVV10": -0.575, "r²SCAN": -0.541, "PBEsol": -0.591, "LDA": -0.694, "one-shot HSE06": -0.599, "methods_agree_on_the_sign": "yes"}, "in the second layer": {"r²SCAN+rVV10": -0.147, "r²SCAN": -0.116, "PBEsol": -0.175, "LDA": -0.227, "one-shot HSE06": -0.146, "methods_agree_on_the_sign": "yes"}}, "about_the_edges": "Against the vacuum beside each face. The film's own edges are its last filled and first empty levels, wherever in the film they lie.", "the_undoped_film's_own_edges_eV": {"r²SCAN+rVV10": {"top": {"ionisation_energy": 7.57, "electron_affinity": 3.57}, "bottom": {"ionisation_energy": 7.57, "electron_affinity": 3.57}, "gap": 4.01}, "one-shot HSE06": {"top": {"ionisation_energy": 8.34, "electron_affinity": 3.12}, "bottom": {"ionisation_energy": 8.34, "electron_affinity": 3.12}, "gap": 5.21}}, "about_the_sites": "Coordinations are Hoppe's effective ones, with their weighted bond lengths, and charges are Bader's. A vacancy's place is the undoped film's O site that is left over when the others are paired with the doped film's anions. Those often move so that two or more sites share the vacancy, and another of them, a few Å away, could then as well have been given.", "with_the_dopants": {"in the top layer": {"search": "PET-MAD relaxed 809 starts, of which 170 left the phase, and r²SCAN+rVV10 relaxed 4. Of PET-MAD's starts, 13 came from the forms that like dopants or hosts take. The others ended -0.19 (out of the phase), +0.06 and +0.21 eV from this one.", "r²SCAN+rVV10_change_in_the_bonds_far_from_them_A": 0.01, "that_change_in_each_layer_from_the_top_A": [0.51, 0.15, 0.04, 0.01, 0.01, 0.01], "solution_energy_eV_per_In": {"r²SCAN+rVV10": 0.275, "r²SCAN": 0.295, "PBEsol": 0.192, "LDA": 0.088, "one-shot HSE06": 0.211, "methods_agree_on_the_sign": "yes"}, "change_from_the_undoped_film_in_the_top's_vacuum_over_the_bottom's_eV": {"r²SCAN+rVV10": -0.02, "r²SCAN": -0.02, "PBEsol": -0.01, "LDA": 0.0}, "the_film's_own_edges_eV": {"r²SCAN+rVV10": {"top": {"ionisation_energy": 7.57, "electron_affinity": 4.42}, "bottom": {"ionisation_energy": 7.58, "electron_affinity": 4.43}, "gap": 3.15}, "one-shot HSE06": {"top": {"ionisation_energy": 8.33, "electron_affinity": 4.09}, "bottom": {"ionisation_energy": 8.34, "electron_affinity": 4.1}, "gap": 4.24}}, "r²SCAN+rVV10_sites": [{"what": "In", "depth_under_the_top_layer_A": 0.16, "coordination": 4.6, "bond_A": 2.095, "bader_charge_e": 1.9}, {"what": "In", "depth_under_the_top_layer_A": -0.02, "distances_to_those_before_A": [3.63], "coordination": 3.9, "bond_A": 2.04, "bader_charge_e": 1.86}, {"what": "O vacancy", "depth_under_the_top_layer_A": -1.09, "distances_to_those_before_A": [2.58, 2.48]}]}, "in the second layer": {"search": "PET-MAD relaxed 869 starts, of which 188 left the phase, and r²SCAN+rVV10 relaxed 5. Of PET-MAD's starts, 12 came from the forms that like dopants or hosts take. The others ended +0.10, +0.10, +0.17 and +0.44 eV from this one.", "r²SCAN+rVV10_change_in_the_bonds_far_from_them_A": 0.03, "that_change_in_each_layer_from_the_top_A": [0.56, 0.36, 0.11, 0.04, 0.02, 0.02], "solution_energy_eV_per_In": {"r²SCAN+rVV10": 0.703, "r²SCAN": 0.72, "PBEsol": 0.607, "LDA": 0.556, "one-shot HSE06": 0.664, "methods_agree_on_the_sign": "yes"}, "change_from_the_undoped_film_in_the_top's_vacuum_over_the_bottom's_eV": {"r²SCAN+rVV10": 0.17, "r²SCAN": 0.17, "PBEsol": 0.15, "LDA": 0.16}, "the_film's_own_edges_eV": {"r²SCAN+rVV10": {"top": {"ionisation_energy": 7.76, "electron_affinity": 3.94}, "bottom": {"ionisation_energy": 7.58, "electron_affinity": 3.76}, "gap": 3.82}, "one-shot HSE06": {"top": {"ionisation_energy": 8.52, "electron_affinity": 3.6}, "bottom": {"ionisation_energy": 8.34, "electron_affinity": 3.42}, "gap": 4.92}}, "r²SCAN+rVV10_sites": [{"what": "In", "depth_under_the_top_layer_A": 2.61, "coordination": 5.5, "bond_A": 2.17, "bader_charge_e": 1.96}, {"what": "In", "depth_under_the_top_layer_A": 2.68, "distances_to_those_before_A": [3.47], "coordination": 5.0, "bond_A": 2.094, "bader_charge_e": 1.96}, {"what": "O vacancy", "depth_under_the_top_layer_A": 1.46, "distances_to_those_before_A": [1.94, 2.27]}]}, "in the middle": {"search": "PET-MAD relaxed 815 starts, of which 442 left the phase, and r²SCAN+rVV10 relaxed 4. Of PET-MAD's starts, 13 came from the forms that like dopants or hosts take. The others ended -0.08 (out of the phase), +0.17 (out of the phase) and +0.17 eV from this one.", "r²SCAN+rVV10_change_in_the_bonds_far_from_them_A": 0.13, "that_change_in_each_layer_from_the_top_A": [0.34, 0.41, 0.35, 0.09, 0.04, 0.02], "solution_energy_eV_per_In": {"r²SCAN+rVV10": 0.85, "r²SCAN": 0.837, "PBEsol": 0.782, "LDA": 0.782, "one-shot HSE06": 0.81, "methods_agree_on_the_sign": "yes"}, "change_from_the_undoped_film_in_the_top's_vacuum_over_the_bottom's_eV": {"r²SCAN+rVV10": -0.25, "r²SCAN": -0.25, "PBEsol": -0.22, "LDA": -0.21}, "the_film's_own_edges_eV": {"r²SCAN+rVV10": {"top": {"ionisation_energy": 7.33, "electron_affinity": 3.74}, "bottom": {"ionisation_energy": 7.58, "electron_affinity": 3.99}, "gap": 3.59}, "one-shot HSE06": {"top": {"ionisation_energy": 8.1, "electron_affinity": 3.38}, "bottom": {"ionisation_energy": 8.34, "electron_affinity": 3.63}, "gap": 4.72}}, "r²SCAN+rVV10_sites": [{"what": "In", "depth_under_the_top_layer_A": 5.46, "coordination": 5.5, "bond_A": 2.158, "bader_charge_e": 1.94}, {"what": "In", "depth_under_the_top_layer_A": 5.34, "distances_to_those_before_A": [3.67], "coordination": 5.5, "bond_A": 2.135, "bader_charge_e": 1.98}, {"what": "O vacancy", "depth_under_the_top_layer_A": 4.18, "distances_to_those_before_A": [2.18, 2.31]}]}}, "r²SCAN+rVV10_structure_with_the_dopants_in_the_top_layer": {"cell_A": [[5.062, 0.0, 0.0], [0.0, 10.169, 0.0], [0.0, 0.0, 29.4]], "fractional_positions": {"O": "0.0834 0.7522 0.7616; 0.5055 0.5047 0.7601; 0.9845 0.2798 0.7582; 0.8689 0.0353 0.7056; 0.9721 0.5242 0.6962; 0.5206 0.7504 0.6891; 0.4874 0.2599 0.6877; 0.4085 0.0109 0.6732; 0.4855 0.5036 0.6690; 0.0116 0.7644 0.6631; 0.9729 0.2693 0.6618; 0.0262 0.0302 0.6083; 0.0576 0.5341 0.6059; 0.5299 0.2463 0.5964; 0.5415 0.7482 0.5955; 0.5187 0.9971 0.5838; 0.5339 0.4969 0.5816; 0.0581 0.7866 0.5703; 0.0577 0.2903 0.5702; 0.9403 0.0421 0.5182; 0.9474 0.5393 0.5170; 0.4672 0.2459 0.5053; 0.4740 0.7471 0.5050; 0.4687 0.9963 0.4935; 0.4727 0.4965 0.4922; 0.9453 0.7915 0.4805; 0.9418 0.2902 0.4797; 0.0541 0.0398 0.4278; 0.0550 0.5397 0.4271; 0.5280 0.2470 0.4156; 0.5296 0.7473 0.4154; 0.5270 0.9967 0.4016; 0.5272 0.4968 0.4010; 0.0533 0.7876 0.3903; 0.0532 0.2879 0.3900; 0.9570 0.0311 0.3362; 0.9587 0.5304 0.3358; 0.4795 0.2467 0.3272; 0.4810 0.7468 0.3271; 0.4806 0.9958 0.3073; 0.4819 0.4958 0.3069; 0.9632 0.7743 0.3002; 0.9614 0.2746 0.2999; 0.0002 0.0072 0.2438; 0.0012 0.5077 0.2434; 0.4912 0.2437 0.2384; 0.4928 0.7444 0.2384", "Zr": "0.2788 0.6223 0.7245; 0.7354 0.3853 0.7235; 0.7136 0.1160 0.6419; 0.7515 0.6210 0.6374; 0.2670 0.3727 0.6296; 0.2720 0.8738 0.6287; 0.2569 0.1216 0.5496; 0.2666 0.6193 0.5479; 0.7405 0.8717 0.5399; 0.7382 0.3698 0.5389; 0.7338 0.1204 0.4587; 0.7384 0.6216 0.4585; 0.2649 0.8707 0.4492; 0.2624 0.3705 0.4490; 0.2598 0.1221 0.3679; 0.2603 0.6222 0.3676; 0.7396 0.8709 0.3591; 0.7391 0.3711 0.3589; 0.7408 0.1252 0.2751; 0.7422 0.6253 0.2749; 0.2555 0.8701 0.2702; 0.2547 0.3702 0.2701", "In": "0.8225 0.8464 0.7223; 0.1855 0.1537 0.7164"}}, "notes_on_the_results": {"doubts": ["The film with the dopants in the top layer is only metastable. Another, in which the bonds far from them change by 0.42 Å, lies 0.19 eV a cell lower in r²SCAN+rVV10. No barrier towards the lower film was calculated, so this one may only rest on a shoulder on the way there.", "PET-MAD hasn't shown that the film with the dopants in the second layer returns to its phase with the host's own atoms put back, so its values may include a lasting rearrangement of the host.", "The film with the dopants in the middle is only metastable. Another, in which the bonds far from them change by 0.37 Å, lies 0.08 eV a cell lower in r²SCAN+rVV10. No barrier towards the lower film was calculated, so this one may only rest on a shoulder on the way there.", "With the dopants in the middle, the bonds of a face's layer change by 0.34 Å, though the film passes our mark, so the values that count from it include that rearrangement.", "The undoped film may have such a lower form too, whether or not its own record has found one, so this doesn't show that the dopants cause it."]}, "run_times": ["a crystal's r²SCAN+rVV10 relaxation in VASP, with steps from PET-MAD, 10 runs (12 to 24 atoms): 274 to 1,537 s each on 16 vCPUs (AMD EPYC, Intel Xeon).", "a search of the faces with the learned potential PET-MAD, 4 runs (36 to 72 atoms): 157 to 364 s each on 16 vCPUs (AMD EPYC, Intel Xeon).", "a film's r²SCAN+rVV10 relaxation in VASP, with steps from PET-MAD, 22 runs (36 to 72 atoms): 689 to 4,151 s each on 16 vCPUs (AMD EPYC, Intel Xeon).", "a crystal's r²SCAN+rVV10 relaxation in VASP, with steps from PET-MAD, 2 runs (12 atoms): 330 to 446 s each on 8 vCPUs (Intel Xeon).", "a search of the dopants' sites with the learned potential PET-MAD, 12 runs (71 atoms): 245 to 666 s each on 32 vCPUs (AMD EPYC, Intel Xeon).", "a search of the dopants' sites with the learned potential PET-MAD, 8 runs (71 atoms): 21 to 148 s each on 8 vCPUs (AMD EPYC, Intel Xeon).", "a film's single points in VASP, in r²SCAN+rVV10, r²SCAN, PBEsol and the LDA, with Bader's charges by critic2, 4 runs (71 to 72 atoms): 1,778 to 2,560 s each on 16 vCPUs (AMD EPYC, Intel Xeon).", "a film's one-shot HSE06 single point in VASP, after one in r²SCAN+rVV10, 4 runs (71 to 72 atoms): 1,145 to 3,232 s each on 16 vCPUs (AMD EPYC, Intel Xeon).", "a crystal's single points in VASP, in r²SCAN+rVV10, r²SCAN, PBEsol and the LDA, with Bader's charges by critic2 (24 atoms): 497 s on 8 vCPUs (AMD EPYC).", "a crystal's one-shot HSE06 single point in VASP, after one in r²SCAN+rVV10, 2 runs (24 to 40 atoms): 267 to 1,296 s each on 16 vCPUs (AMD EPYC).", "a crystal's r²SCAN+rVV10 relaxation in VASP, with steps from PET-MAD (40 atoms): 2,114 s on 32 vCPUs (Intel Xeon).", "a crystal's single points in VASP, in r²SCAN+rVV10, r²SCAN, PBEsol and the LDA, with Bader's charges by critic2 (40 atoms): 1,266 s on 32 vCPUs (AMD EPYC).", "a crystal's single points in VASP, in r²SCAN+rVV10, r²SCAN, PBEsol and the LDA, with Bader's charges by critic2 (12 atoms): 179 s on 16 vCPUs (AMD EPYC).", "a crystal's one-shot HSE06 single point in VASP, after one in r²SCAN+rVV10 (12 atoms): 197 s on 8 vCPUs (AMD EPYC)."]}